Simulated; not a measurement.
{"formula": "NbMn2Ni9", "space_group": "P4/mmm", "property": "electric field gradients and quadrupole couplings", "method": {"name": "r²SCAN", "program": "dft", "known_error": "In our tests on 74 crystals, none a known magnet or with a U, 83 quadrupole couplings lay typically 10% from the measured ones, but small ones can be far off, and in four salts with nearly degenerate d orbitals Fe's Mössbauer splittings were mostly 1.6 to 3 times too large."}, "notes": ["The gradients are those of the magnetic state, whose order, uneven filling of the orbitals or slight distortion can give a site a gradient or an asymmetry that the structure's symmetry forbids.", "The remaining notes are on the crystal's structure and ground state.", "r²SCAN can give a metal moments that are too large, or that the real one lacks, and can choose the wrong order."], "caution": "Some of these results are doubtful; see the notes after them.", "values": {"sites": null}, "structure": {"cell": {"a": 3.588, "c": 10.734}, "sites": [["Nb", "1a", 0, 0, 0], ["Mn", "2g", 0, 0, 0.3387], ["Ni", "1c", 0.5, 0.5, 0], ["Ni", "2e", 0, 0.5, 0.5], ["Ni", "2h", 0.5, 0.5, 0.334], ["Ni", "4i", 0, 0.5, 0.17]], "relaxed_in": "r²SCAN", "starting_structure": "a calculated one from the Alexandria database"}, "ground_state": {"method": "r²SCAN", "program": "dft", "energy_above_hull_meV_per_atom": 15, "magnetic_order": "ferromagnetic", "kind_of_order_is_decided_in_this_method": false}, "notes_on_the_results": {"notes": ["The gradients are for atoms at rest. Vzz is the tensor's principal value of largest size, in 10²¹ V/m², and η its asymmetry. C_Q is the size of eQVzz/h, for ⁹³Nb, which has spin 9/2 and Q = −320 mb (Stone, IAEA, INDC(NDS)-0833, 2021). A site's number counts its element's sites in the structure's order. None is given as a value, since a gradient at Nb didn't settle.", "The gradient at Nb didn't settle, since its Vzz of about +0.16 changes by 0.10 on a coarser mesh of k-points.", "Vzz at other sites: Mn +0.03, Ni1 −4.56, Ni2 +1.41, Ni3 +1.78, Ni4 −0.92.", "At another element's site that isn't called unsure, a coarser mesh of k-points may change the gradient by up to a quarter, or by 0.04 × 10²¹ V/m² where it is small.", "The remaining notes are on the crystal's structure and ground state.", "The magnetic order is undecided, since the lowest states are too close to rank with confidence."]}, "run_times": {"this_property": ["r²SCAN single point with electric field gradients, 2 runs (12 atoms, spin-polarised): 40 s (600 k-points) and 76 s (1,296 k-points) on 16 vCPUs (AMD EPYC)."]}}